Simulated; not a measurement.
{"formula": "ScPoBr", "space_group": "Pmmn", "property": "lattice thermal conductivity", "of": {"temperature_K": 300}, "method": {"name": "the phonons' Boltzmann equation by relaxation times, with three-phonon and isotope scattering, and wave-like tunnelling between branches, on forces from r²SCAN+rVV10", "program": "The DFT code and phono3py 4.13, with our own scripts for the force constants", "known_error": "In our tests near 300 K, some in PBEsol, crystals that were too anharmonic for this method or had imaginary modes came out at 0.3 to 4 times the measured value."}, "notes": ["The crystal is taken as perfectly ordered, and any mixing of its elements on one kind of site, as in a solid solution, would usually lower the conductivity, and greatly if their masses differ widely.", "Po is taken as one isotope, and the defects that radioactive decay leaves in a real crystal, which lower its conductivity, are left out.", "Wavevectors q are in the reciprocal axes of the conventional cell.", "The vibrations are calculated without spin–orbit coupling, which can shift them with such heavy atoms.", "The remaining notes are on the crystal's structure and ground state.", "Nearly all the compounds of Po from which the hull is built are copies of like elements' compounds, so a missing competing phase is likelier than usual.", "The ground state's two gaps alone don't show whether spin–orbit coupling has inverted the bands.", "Without spin–orbit coupling, the gap in r²SCAN+rVV10 of a compound of Pb, Bi or Po can be far wider than the real one, as it is in PbTe and Bi₂Te₃.", "With spin–orbit coupling a gap in r²SCAN+rVV10 is usually too narrow, unless the bands are inverted, so it needn't be nearer the real one than the gap without."], "caution": "Some of these results are doubtful; see the notes after them.", "values": {"conductivity_W_per_m_K": null}, "structure": {"origin_choice": 2, "cell": {"a": 3.989, "b": 5.972, "c": 7.976}, "sites": [["Sc", "2a", 0.25, 0.25, 0.1394], ["Po", "2b", 0.25, 0.75, 0.1406], ["Br", "2b", 0.25, 0.75, 0.6371]], "relaxed_in": "r²SCAN+rVV10", "starting_structure": "a guess, made by putting other elements into another crystal's structure, with its cell estimated from like compounds, by learned potentials and a fit to DFT's volumes"}, "ground_state": {"method": "r²SCAN+rVV10", "program": "dft", "energy_above_hull_meV_per_atom": 32, "magnetic_order": "none"}, "notes_on_the_results": {"notes": ["The conductivity isn't settled, since the fitted force constants give imaginary phonons, among them one of 2i cm⁻¹ at q = (0, 0, 1/2) (in the Brillouin zone of Pmmn), moving the atoms mostly along a, with 64% of its kinetic energy on Po, 23% on Br and 13% on Sc, which may be the fit's error or a real instability.", "With the imaginary modes simply left out, phono3py gives 4.5 W/(m K) at 300 K, as a mean over directions, with principal values from 1.3 to 7.3. That is by relaxation times and tunnelling, and without four-phonon scattering. It may be far off, and counts as no value. In our test in DFT, five real crystals with modes of up to 110i cm⁻¹ came out at 0.3 to 1.9 times their measured conductivities.", "In its harmonic spectrum, by frozen waves, a mode at Γ or on the zone's boundary is too soft, beside the calculation's noise, to be sure of its frequency or that it's real."]}, "run_times": {"this_property": ["Drawing of randomly displaced supercells: 1 s on 4 vCPUs (AMD EPYC).", "r²SCAN+rVV10 single point, 160 runs: from 18 s (18 atoms, 24 k-points) to 5.2 min (24 atoms, 3×3×3 k-mesh) on 16 vCPUs, summing to 3.5 h.", "r²SCAN DFPT permittivity and Born charges with their ground state (6 atoms, 210 k-points, 1,280-point k-mesh for the field's response in a reduced basis, 6,552-point k-mesh for the sum of the electric susceptibility): 4.8 min on 16 vCPUs (Intel Xeon).", "phono3py, harmonic phonons, after a fit of force constants to given forces (6 atoms, 2,223 q-points): 21 s on 16 vCPUs (AMD EPYC).", "phono3py, phonon Boltzmann transport by relaxation times with three-phonon scattering, after a fit of force constants to given forces (6 atoms, 2,223 q-points): 4.3 min on 16 vCPUs (AMD EPYC).", "Together these used 59 vCPU-hours."]}}